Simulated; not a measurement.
{"material": "amorphous Al₀.₅Ta₀.₅O₁.₄₅N₀.₃₆ on InP", "family": "amorphous insulators on silicon, germanium and other cubic channels", "design": {"channel": "InP", "host": "Al", "guest": "Ta", "share": 0.5, "nitrogen": 0.2}, "what": "one periodic stack of amorphous Al₀.₅Ta₀.₅O₁.₄₅N₀.₃₆ and InP(001), with two interfaces", "formula": "Al27In48Ta27N22O87P40", "method": "A stack is periodic, with two abrupt interfaces on InP(001), and has no native oxide, interlayer, hydrogen or fixed charge. Both of the channel's faces end in In. The insulator has just enough extra anions to take the electrons of the faces' cut bonds. The insulator was melted and quenched between the faces by the learned potential PET-MAD, with every mass set to 25 u, under restraints that keep the channel whole, its back bonds free of anions, the anions apart and the film unpolarised. Then r²SCAN relaxed it for up to about eight steps at one k-point, with the channel's inner planes held, and lined up the two sides by the potentials at their atoms. The insulator's edges are medians over 6 cells of the glass alone, which PET-MAD quenched and r²SCAN relaxed. They are from PBE0 with 1/ε∞ of exact exchange, in one snapshot of PET-MAD's zero-point and 300 K vibrations. The channel's edges are HSE06's at r²SCAN's lattice, with the valence edge raised as spin–orbit coupling raises r²SCAN's. The code is our DFT code, but for the channel's lattice and spin–orbit shift and the glass's ε∞, which are VASP's.", "check_against_measurements": {"summary": "This method failed its check, against internal photoemission from one group on 12 channels and photoemission from seven groups on silicon. Between channels, a change in the insulator's conduction edge over the channel's valence edge was 0.68 eV off (root mean square), where 0.5 was allowed and predicting no change gives 0.70. A change of insulator was 0.69 eV off for electrons, against 0.64, and 0.87 for holes, against 0.92. Without silica, both were about twice as far off as predicting no change. Against internal photoemission, the conduction edges of insulators other than silica lay 0.5 eV too low on silicon, on average, and 0.5 eV too high on germanium. Barriers for holes were 0.7 eV too high on average, and Al₂O₃'s and HfO₂'s on silicon 0.9 to 2.3 eV too high. Nine of the alloy channels weren't compared, SiGe among them. The channel's gap, which the barrier for electrons subtracts, is unchecked, as are the density, the permittivity and the bonds.", "properties": {}}, "caveats": ["The potential feels no long-range field, and it sets where the ions near the interface end up, and so the interface's dipole. Melting eight pairs again in r²SCAN moved their mean barriers by up to 0.7 eV, and the standard errors leave that out.", "A stack has a gap if r²SCAN gives it over 0.3 eV at its one k-point. The others are averaged in, and the mean is unsound if they are the majority.", "By our own rule, a cell is partly crystallised if its cations' strongest Bragg peak is over half a perfect crystal's. Glassy ones have 0.15 to 0.4 of it, and some lie between.", "The hybrid's gaps of these glasses can miss those of real films by about 2 eV either way. Silica's is 9.9 eV against a measured 8.9 (Afanas'ev and Stesmans, 2000)."], "against_photoemission": "This very pair wasn't compared. In the check's Al₂O₃ on InP, the insulator's conduction edge over the channel's valence edge is within 0.1 eV of one group's measured value, and the barrier for holes is 1.08 eV above what follows from that group's gap of the insulator. Nitrogen moves the valence edge, and this design may miss by another amount.", "this_stack": {"electron_barrier_ev": 1.81, "hole_barrier_ev": 1.631, "r2scan_gap_at_one_k_point_ev": 1.665}, "mean_of_all_stacks": {"electron_barrier_ev": 1.819, "hole_barrier_ev": 1.62, "percent_with_a_gap": 100.0}, "partly_crystallised": false, "strongest_bragg_peak_of_the_cations": 0.174, "mean_atom_of_the_channel_faces": {"bonds_to_insulator_anions": 2.312, "bonds_to_insulator_cations": 0.375, "bonds_along_the_face": 0.0, "share_with_under_four_bonds": 0.0}, "largest_force_left_ev_angstrom": 0.319, "quench_ps": 13.8, "structure_from_learned_potential": {"lattice_angstrom": [[11.81, 0.0, 0.0], [0.0, 11.81, 0.0], [0.0, 0.0, 32.641]], "sites_fractional": [["In", 0.9741, 0.9882, 0.4486], ["In", 0.3199, 0.27, 0.4624], ["In", 0.0043, 0.5049, 0.4416], ["In", 0.2562, 0.7827, 0.4662], ["In", 0.4985, 0.987, 0.4393], ["In", 0.7738, 0.2869, 0.4684], ["In", 0.498, 0.5269, 0.4445], ["In", 0.758, 0.7414, 0.4555], ["P", 0.148, 0.3702, 0.4107], ["P", 0.3799, 0.1342, 0.4061], ["P", 0.1265, 0.8779, 0.4099], ["P", 0.3619, 0.6466, 0.4045], ["P", 0.6313, 0.3797, 0.4091], ["P", 0.8737, 0.1465, 0.4105], ["P", 0.6463, 0.8748, 0.4039], ["P", 0.8696, 0.6272, 0.4023], ["In", 0.0102, 0.2563, 0.3641], ["In", 0.2472, 0.0008, 0.3622], ["In", 0.004, 0.7535, 0.3616], ["In", 0.2551, 0.504, 0.3621], ["In", 0.5102, 0.2602, 0.3613], ["In", 0.7607, 0.0139, 0.3618], ["In", 0.5037, 0.7528, 0.3615], ["In", 0.7465, 0.4974, 0.3601], ["P", 0.125, 0.125, 0.3166], ["P", 0.375, 0.375, 0.3166], ["P", 0.125, 0.625, 0.3166], ["P", 0.375, 0.875, 0.3166], ["P", 0.625, 0.125, 0.3166], ["P", 0.875, 0.375, 0.3166], ["P", 0.625, 0.625, 0.3166], ["P", 0.875, 0.875, 0.3166], ["In", 0.0, 0.0, 0.2714], ["In", 0.25, 0.25, 0.2714], ["In", 0.0, 0.5, 0.2714], ["In", 0.25, 0.75, 0.2714], ["In", 0.5, 0.0, 0.2714], ["In", 0.75, 0.25, 0.2714], ["In", 0.5, 0.5, 0.2714], ["In", 0.75, 0.75, 0.2714], ["P", 0.125, 0.375, 0.2261], ["P", 0.375, 0.125, 0.2261], ["P", 0.125, 0.875, 0.2261], ["P", 0.375, 0.625, 0.2261], ["P", 0.625, 0.375, 0.2261], ["P", 0.875, 0.125, 0.2261], ["P", 0.625, 0.875, 0.2261], ["P", 0.875, 0.625, 0.2261], ["In", 0.0, 0.25, 0.1809], ["In", 0.25, 0.0, 0.1809], ["In", 0.0, 0.75, 0.1809], ["In", 0.25, 0.5, 0.1809], ["In", 0.5, 0.25, 0.1809], ["In", 0.75, 0.0, 0.1809], ["In", 0.5, 0.75, 0.1809], ["In", 0.75, 0.5, 0.1809], ["P", 0.125, 0.125, 0.1357], ["P", 0.375, 0.375, 0.1357], ["P", 0.125, 0.625, 0.1357], ["P", 0.375, 0.875, 0.1357], ["P", 0.625, 0.125, 0.1357], ["P", 0.875, 0.375, 0.1357], ["P", 0.625, 0.625, 0.1357], ["P", 0.875, 0.875, 0.1357], ["In", 0.997, 0.0068, 0.0905], ["In", 0.2494, 0.2529, 0.086], ["In", 0.9989, 0.5005, 0.0908], ["In", 0.2598, 0.7445, 0.0897], ["In", 0.5076, 0.9889, 0.0893], ["In", 0.7562, 0.2471, 0.0882], ["In", 0.5028, 0.4951, 0.0898], ["In", 0.7498, 0.75, 0.0912], ["P", 0.1198, 0.3893, 0.0417], ["P", 0.3779, 0.1088, 0.0444], ["P", 0.1423, 0.8902, 0.0496], ["P", 0.3703, 0.608, 0.0416], ["P", 0.6466, 0.3922, 0.0431], ["P", 0.8743, 0.1189, 0.0403], ["P", 0.633, 0.8645, 0.0412], ["P", 0.8814, 0.6329, 0.0463], ["In", 0.9886, 0.2654, 0.9981], ["In", 0.2192, 0.0283, 0.9948], ["In", 0.0151, 0.7667, 0.0098], ["In", 0.2338, 0.5112, 0.9874], ["In", 0.5074, 0.2584, 0.0146], ["In", 0.7839, 0.9544, 0.9912], ["In", 0.5123, 0.7191, 0.0011], ["In", 0.7731, 0.5296, 0.9902], ["Al", 0.7225, 0.7162, 0.6433], ["O", 0.122, 0.9583, 0.787], ["Ta", 0.3801, 0.4949, 0.7007], ["Ta", 0.7028, 0.7029, 0.9144], ["O", 0.2062, 0.4679, 0.6854], ["Al", 0.4279, 0.8381, 0.845], ["O", 0.254, 0.1397, 0.5175], ["O", 0.0513, 0.6483, 0.4755], ["Ta", 0.7614, 0.977, 0.5199], ["O", 0.8513, 0.6397, 0.6301], ["N", 0.1338, 0.6712, 0.962], ["Al", 0.1632, 0.0954, 0.8084], ["O", 0.7313, 0.1091, 0.4909], ["O", 0.8679, 0.055, 0.6581], ["Al", 0.1952, 0.9819, 0.7376], ["N", 0.6856, 0.5817, 0.5692], ["Al", 0.9296, 0.4722, 0.8508], ["Al", 0.7166, 0.8094, 0.7332], ["O", 0.6064, 0.6218, 0.6446], ["N", 0.455, 0.4834, 0.5607], ["N", 0.68, 0.237, 0.6527], ["O", 0.6389, 0.2839, 0.7377], ["O", 0.0006, 0.4456, 0.8028], ["O", 0.6533, 0.8374, 0.9424], ["Ta", 0.3128, 0.5274, 0.5256], ["N", 0.6036, 0.6564, 0.4806], ["O", 0.369, 0.1843, 0.5986], ["Ta", 0.9616, 0.9283, 0.7673], ["O", 0.6156, 0.062, 0.6108], ["O", 0.7843, 0.7985, 0.8691], ["Al", 0.693, 0.5549, 0.513], ["O", 0.4875, 0.3466, 0.6562], ["Ta", 0.9959, 0.7586, 0.5114], ["Al", 0.0193, 0.9174, 0.9262], ["O", 0.629, 0.3781, 0.8195], ["O", 0.6963, 0.253, 0.9133], ["O", 0.0058, 0.0673, 0.5059], ["O", 0.9402, 0.4647, 0.5698], ["N", 0.3806, 0.5732, 0.6482], ["O", 0.8786, 0.6021, 0.821], ["O", 0.1741, 0.9401, 0.9374], ["O", 0.0517, 0.7925, 0.8958], ["Ta", 0.3524, 0.1773, 0.7234], ["O", 0.7105, 0.7594, 0.7826], ["Al", 0.8132, 0.9469, 0.8657], ["O", 0.4691, 0.9024, 0.6421], ["Al", 0.69, 0.2827, 0.7873], ["O", 0.4791, 0.2257, 0.949], ["Ta", 0.3987, 0.209, 0.8304], ["O", 0.9327, 0.3879, 0.4842], ["O", 0.8404, 0.2739, 0.7859], ["N", 0.3506, 0.96, 0.7295], ["Ta", 0.3598, 0.4865, 0.8794], ["N", 0.068, 0.308, 0.6429], ["Al", 0.4514, 0.8872, 0.7653], ["Ta", 0.5404, 0.6012, 0.5937], ["Ta", 0.0039, 0.607, 0.7763], ["O", 0.3058, 0.6374, 0.9037], ["Al", 0.9875, 0.3044, 0.7834], ["N", 0.3602, 0.6654, 0.5024], ["O", 0.0615, 0.9472, 0.7137], ["O", 0.8555, 0.1461, 0.8498], ["N", 0.2729, 0.4149, 0.9285], ["Ta", 0.6341, 0.3691, 0.6919], ["O", 0.3461, 0.6006, 0.7399], ["O", 0.0626, 0.2818, 0.5463], ["O", 0.6716, 0.0719, 0.9642], ["N", 0.8442, 0.6526, 0.9361], ["Al", 0.852, 0.5983, 0.5675], ["Al", 0.9459, 0.3658, 0.6124], ["Al", 0.602, 0.0487, 0.8314], ["O", 0.3336, 0.344, 0.8504], ["Ta", 0.2042, 0.2361, 0.626], ["Ta", 0.8386, 0.321, 0.9172], ["O", 0.9671, 0.3302, 0.875], ["O", 0.5055, 0.9442, 0.8136], ["O", 0.5216, 0.7843, 0.8809], ["O", 0.2946, 0.1412, 0.9158], ["O", 0.7923, 0.4411, 0.8781], ["Al", 0.851, 0.5719, 0.684], ["N", 0.9669, 0.7096, 0.5654], ["O", 0.1156, 0.0559, 0.8669], ["O", 0.6815, 0.0149, 0.8751], ["O", 0.1558, 0.6349, 0.7853], ["Al", 0.3047, 0.646, 0.7882], ["N", 0.9751, 0.5588, 0.7214], ["O", 0.4812, 0.0056, 0.9179], ["Al", 0.9927, 0.7135, 0.6207], ["N", 0.8699, 0.8691, 0.4883], ["O", 0.7501, 0.4685, 0.6968], ["O", 0.4582, 0.2076, 0.5123], ["O", 0.2517, 0.1733, 0.6747], ["O", 0.3455, 0.5645, 0.8301], ["Ta", 0.0049, 0.66, 0.9214], ["Al", 0.3866, 0.1218, 0.5487], ["Ta", 0.1076, 0.1361, 0.5396], ["O", 0.6834, 0.8362, 0.6166], ["O", 0.0444, 0.3209, 0.7341], ["N", 0.6283, 0.8889, 0.5276], ["N", 0.4183, 0.8698, 0.475], ["O", 0.4401, 0.9898, 0.561], ["N", 0.662, 0.4005, 0.504], ["Ta", 0.0535, 0.4212, 0.6915], ["O", 0.1605, 0.4687, 0.5152], ["Ta", 0.3013, 0.268, 0.9519], ["N", 0.8669, 0.39, 0.9677], ["Al", 0.0227, 0.416, 0.5266], ["Al", 0.9391, 0.9368, 0.6798], ["O", 0.5321, 0.4828, 0.7144], ["O", 0.9676, 0.7661, 0.7762], ["O", 0.8064, 0.0332, 0.5711], ["Ta", 0.7794, 0.1296, 0.6208], ["O", 0.1384, 0.1073, 0.5951], ["Al", 0.5104, 0.8649, 0.9256], ["O", 0.7601, 0.7079, 0.6958], ["O", 0.2519, 0.3845, 0.6071], ["O", 0.5681, 0.8821, 0.7267], ["Ta", 0.5227, 0.3561, 0.5291], ["Ta", 0.5041, 0.7705, 0.5088], ["O", 0.6821, 0.1273, 0.7962], ["Al", 0.4678, 0.9598, 0.6909], ["N", 0.3984, 0.4149, 0.4864], ["O", 0.2157, 0.1296, 0.7543], ["O", 0.9281, 0.9967, 0.8952], ["N", 0.3022, 0.0883, 0.8346], ["O", 0.6274, 0.6182, 0.9601], ["O", 0.5133, 0.4709, 0.8875], ["O", 0.8442, 0.9016, 0.7238], ["O", 0.0243, 0.5469, 0.8843], ["O", 0.0625, 0.2078, 0.8172], ["O", 0.127, 0.8438, 0.5098], ["O", 0.1008, 0.6196, 0.6372], ["Ta", 0.5281, 0.213, 0.6287], ["O", 0.8302, 0.6158, 0.5089], ["O", 0.5722, 0.2746, 0.5777], ["Ta", 0.2624, 0.7714, 0.9282], ["O", 0.8637, 0.2479, 0.5998], ["O", 0.4934, 0.7486, 0.5718], ["O", 0.4709, 0.1156, 0.6845], ["O", 0.1649, 0.198, 0.9775], ["O", 0.352, 0.3321, 0.7205], ["O", 0.3821, 0.7785, 0.7968], ["O", 0.3501, 0.3361, 0.0021], ["O", 0.8528, 0.9581, 0.8124], ["O", 0.2533, 0.6077, 0.5733], ["O", 0.4379, 0.1931, 0.775], ["Al", 0.6461, 0.4676, 0.86], ["Al", 0.7647, 0.7006, 0.8261], ["Ta", 0.9921, 0.1596, 0.8748], ["O", 0.675, 0.6179, 0.8612], ["Ta", 0.5534, 0.9133, 0.5938], ["Ta", 0.5877, 0.1257, 0.9219], ["O", 0.9387, 0.0882, 0.7611], ["O", 0.971, 0.8368, 0.6455], ["O", 0.9471, 0.1948, 0.9312], ["O", 0.9211, 0.4526, 0.6556], ["Al", 0.8332, 0.1183, 0.7967], ["N", 0.9363, 0.8827, 0.9709], ["Al", 0.2557, 0.0232, 0.8861], ["N", 0.3933, 0.8024, 0.9585], ["O", 0.5284, 0.1602, 0.8592], ["O", 0.3063, 0.8745, 0.8784], ["Ta", 0.2377, 0.5406, 0.6243]]}, "structure_after_r2scan": {"lattice_angstrom": [[11.81, 0.0, 0.0], [0.0, 11.81, 0.0], [0.0, 0.0, 32.641]], "sites_fractional": [["In", 0.9506, 0.9756, 0.4531], ["In", 0.3042, 0.2703, 0.4562], ["In", 0.0068, 0.4969, 0.4445], ["In", 0.2455, 0.7902, 0.4696], ["In", 0.5159, 0.9848, 0.4486], ["In", 0.758, 0.3112, 0.4629], ["In", 0.4796, 0.5231, 0.4435], ["In", 0.7426, 0.7186, 0.4566], ["P", 0.141, 0.3631, 0.409], ["P", 0.3865, 0.121, 0.4092], ["P", 0.1162, 0.8811, 0.4134], ["P", 0.3474, 0.6493, 0.4052], ["P", 0.6207, 0.3869, 0.4067], ["P", 0.8569, 0.1405, 0.4146], ["P", 0.6394, 0.8599, 0.4047], ["P", 0.8695, 0.6181, 0.4041], ["In", 0.9986, 0.2459, 0.3652], ["In", 0.2471, 0.9993, 0.3641], ["In", 0.0009, 0.7502, 0.3633], ["In", 0.2519, 0.5016, 0.3619], ["In", 0.5041, 0.2519, 0.3618], ["In", 0.751, 0.0038, 0.3634], ["In", 0.4967, 0.7473, 0.3622], ["In", 0.7466, 0.4982, 0.359], ["P", 0.125, 0.125, 0.3166], ["P", 0.375, 0.375, 0.3166], ["P", 0.125, 0.625, 0.3166], ["P", 0.375, 0.875, 0.3166], ["P", 0.625, 0.125, 0.3166], ["P", 0.875, 0.375, 0.3166], ["P", 0.625, 0.625, 0.3166], ["P", 0.875, 0.875, 0.3166], ["In", 0.0, 0.0, 0.2714], ["In", 0.25, 0.25, 0.2714], ["In", 0.0, 0.5, 0.2714], ["In", 0.25, 0.75, 0.2714], ["In", 0.5, 0.0, 0.2714], ["In", 0.75, 0.25, 0.2714], ["In", 0.5, 0.5, 0.2714], ["In", 0.75, 0.75, 0.2714], ["P", 0.125, 0.375, 0.2261], ["P", 0.375, 0.125, 0.2261], ["P", 0.125, 0.875, 0.2261], ["P", 0.375, 0.625, 0.2261], ["P", 0.625, 0.375, 0.2261], ["P", 0.875, 0.125, 0.2261], ["P", 0.625, 0.875, 0.2261], ["P", 0.875, 0.625, 0.2261], ["In", 0.0, 0.25, 0.1809], ["In", 0.25, 0.0, 0.1809], ["In", 0.0, 0.75, 0.1809], ["In", 0.25, 0.5, 0.1809], ["In", 0.5, 0.25, 0.1809], ["In", 0.75, 0.0, 0.1809], ["In", 0.5, 0.75, 0.1809], ["In", 0.75, 0.5, 0.1809], ["P", 0.125, 0.125, 0.1357], ["P", 0.375, 0.375, 0.1357], ["P", 0.125, 0.625, 0.1357], ["P", 0.375, 0.875, 0.1357], ["P", 0.625, 0.125, 0.1357], ["P", 0.875, 0.375, 0.1357], ["P", 0.625, 0.625, 0.1357], ["P", 0.875, 0.875, 0.1357], ["In", 0.9944, 0.0084, 0.0908], ["In", 0.2488, 0.251, 0.0865], ["In", 0.9992, 0.4996, 0.0904], ["In", 0.2593, 0.7433, 0.0907], ["In", 0.5103, 0.9874, 0.0895], ["In", 0.7531, 0.247, 0.089], ["In", 0.5007, 0.4959, 0.0904], ["In", 0.7486, 0.7512, 0.0911], ["P", 0.1134, 0.3802, 0.0403], ["P", 0.3821, 0.1114, 0.0456], ["P", 0.1425, 0.8906, 0.0514], ["P", 0.3596, 0.6014, 0.0428], ["P", 0.6449, 0.395, 0.0445], ["P", 0.863, 0.1101, 0.0402], ["P", 0.6313, 0.8623, 0.0398], ["P", 0.8824, 0.6354, 0.0466], ["In", 0.9612, 0.2695, 0.0018], ["In", 0.2332, 0.0176, 0.9979], ["In", 0.0163, 0.7707, 0.01], ["In", 0.2236, 0.5055, 0.9869], ["In", 0.5038, 0.2653, 0.0148], ["In", 0.7843, 0.9436, 0.9866], ["In", 0.5021, 0.7152, 0.0041], ["In", 0.7656, 0.5348, 0.9924], ["Al", 0.6948, 0.6942, 0.6467], ["O", 0.0918, 0.9504, 0.787], ["Ta", 0.3559, 0.4858, 0.7033], ["Ta", 0.6876, 0.6949, 0.9166], ["O", 0.1873, 0.4538, 0.6906], ["Al", 0.4098, 0.8305, 0.8465], ["O", 0.22, 0.0838, 0.5261], ["O", 0.03, 0.6444, 0.4786], ["Ta", 0.732, 0.9469, 0.5222], ["O", 0.824, 0.6195, 0.6345], ["N", 0.1237, 0.6719, 0.9617], ["Al", 0.1341, 0.0906, 0.8029], ["O", 0.659, 0.0415, 0.4857], ["O", 0.8423, 0.0323, 0.6576], ["Al", 0.1685, 0.9691, 0.737], ["N", 0.6602, 0.5676, 0.572], ["Al", 0.9127, 0.4713, 0.855], ["Al", 0.6884, 0.7966, 0.7349], ["O", 0.5813, 0.5959, 0.6473], ["N", 0.4316, 0.4715, 0.5597], ["N", 0.6552, 0.2244, 0.6535], ["O", 0.6034, 0.269, 0.74], ["O", 0.9817, 0.4387, 0.8066], ["O", 0.6436, 0.8332, 0.9428], ["Ta", 0.2872, 0.5163, 0.5253], ["N", 0.5808, 0.6411, 0.4824], ["O", 0.3413, 0.153, 0.6025], ["Ta", 0.9324, 0.9194, 0.7676], ["O", 0.5881, 0.0442, 0.6171], ["O", 0.7686, 0.7897, 0.87], ["Al", 0.6621, 0.5383, 0.5159], ["O", 0.4637, 0.3286, 0.6578], ["Ta", 0.9796, 0.7491, 0.516], ["Al", 0.0197, 0.9322, 0.9208], ["O", 0.616, 0.3765, 0.8206], ["O", 0.6726, 0.2558, 0.9135], ["O", 0.9635, 0.0458, 0.5129], ["O", 0.917, 0.4438, 0.5706], ["N", 0.3512, 0.5494, 0.6481], ["O", 0.8563, 0.5941, 0.8228], ["O", 0.1826, 0.9375, 0.941], ["O", 0.0528, 0.8005, 0.8939], ["Ta", 0.333, 0.1681, 0.7281], ["O", 0.6857, 0.7521, 0.7849], ["Al", 0.7877, 0.9377, 0.8664], ["O", 0.4357, 0.8878, 0.6448], ["Al", 0.6664, 0.2772, 0.7881], ["O", 0.4731, 0.2186, 0.951], ["Ta", 0.358, 0.1931, 0.8403], ["O", 0.9175, 0.3807, 0.4833], ["O", 0.8172, 0.2674, 0.7858], ["N", 0.3239, 0.948, 0.7316], ["Ta", 0.3418, 0.4827, 0.8791], ["N", 0.0586, 0.3182, 0.6418], ["Al", 0.4259, 0.8775, 0.767], ["Ta", 0.5139, 0.5831, 0.5963], ["Ta", 0.981, 0.6001, 0.7789], ["O", 0.2949, 0.6343, 0.9031], ["Al", 0.9629, 0.3009, 0.7852], ["N", 0.3306, 0.6588, 0.5058], ["O", 0.034, 0.9351, 0.7141], ["O", 0.8298, 0.1478, 0.8513], ["N", 0.2581, 0.412, 0.9288], ["Ta", 0.608, 0.3543, 0.6941], ["O", 0.3242, 0.5994, 0.74], ["O", 0.0523, 0.261, 0.5437], ["O", 0.6757, 0.0658, 0.9605], ["N", 0.8304, 0.6527, 0.9384], ["Al", 0.8283, 0.5784, 0.5663], ["Al", 0.9232, 0.3537, 0.6156], ["Al", 0.5758, 0.0446, 0.8312], ["O", 0.3064, 0.3407, 0.8501], ["Ta", 0.1835, 0.2173, 0.6283], ["Ta", 0.8167, 0.3189, 0.92], ["O", 0.9493, 0.3278, 0.8789], ["O", 0.4807, 0.9383, 0.8144], ["O", 0.5071, 0.783, 0.882], ["O", 0.3032, 0.155, 0.9045], ["O", 0.7751, 0.4406, 0.8813], ["Al", 0.822, 0.5541, 0.6882], ["N", 0.9419, 0.6893, 0.5683], ["O", 0.0879, 0.0479, 0.887], ["O", 0.6569, 0.0077, 0.8747], ["O", 0.1335, 0.6281, 0.7868], ["Al", 0.2824, 0.6399, 0.7888], ["N", 0.9497, 0.5516, 0.724], ["O", 0.4668, 0.001, 0.9257], ["Al", 0.9659, 0.685, 0.6241], ["N", 0.8488, 0.8475, 0.4908], ["O", 0.7243, 0.4506, 0.7037], ["O", 0.4071, 0.2004, 0.5148], ["O", 0.2298, 0.1659, 0.6782], ["O", 0.3276, 0.5561, 0.8291], ["Ta", 0.9909, 0.6771, 0.9224], ["Al", 0.3559, 0.0981, 0.5509], ["Ta", 0.0753, 0.1082, 0.5449], ["O", 0.6554, 0.8185, 0.6232], ["O", 0.0202, 0.3169, 0.736], ["N", 0.6134, 0.8499, 0.5364], ["N", 0.4167, 0.8607, 0.4782], ["O", 0.4285, 0.9732, 0.5616], ["N", 0.6345, 0.3832, 0.506], ["Ta", 0.0296, 0.4183, 0.6932], ["O", 0.1358, 0.4561, 0.512], ["Ta", 0.3019, 0.2655, 0.9507], ["N", 0.8451, 0.3867, 0.9705], ["Al", 0.0035, 0.3954, 0.5276], ["Al", 0.9141, 0.9156, 0.6798], ["O", 0.5078, 0.4714, 0.7156], ["O", 0.9418, 0.7583, 0.7793], ["O", 0.7666, 0.0293, 0.5702], ["Ta", 0.7548, 0.1149, 0.6223], ["O", 0.0977, 0.0956, 0.6022], ["Al", 0.4989, 0.8596, 0.9276], ["O", 0.7295, 0.6895, 0.6995], ["O", 0.2512, 0.3543, 0.607], ["O", 0.5418, 0.871, 0.7286], ["Ta", 0.4925, 0.3407, 0.5299], ["Ta", 0.4832, 0.7521, 0.5127], ["O", 0.6586, 0.1225, 0.7973], ["Al", 0.4402, 0.9483, 0.6931], ["N", 0.379, 0.4109, 0.4848], ["O", 0.1864, 0.1187, 0.7525], ["O", 0.8971, 0.9923, 0.8959], ["N", 0.255, 0.074, 0.8354], ["O", 0.6128, 0.6141, 0.962], ["O", 0.4945, 0.4622, 0.8883], ["O", 0.8182, 0.8863, 0.7241], ["O", 0.0025, 0.5577, 0.8868], ["O", 0.0349, 0.1944, 0.8196], ["O", 0.1087, 0.8366, 0.5157], ["O", 0.0667, 0.5808, 0.6407], ["Ta", 0.5005, 0.1951, 0.6305], ["O", 0.8015, 0.5908, 0.5105], ["O", 0.5372, 0.2534, 0.5781], ["Ta", 0.254, 0.768, 0.9296], ["O", 0.8484, 0.2301, 0.6039], ["O", 0.4645, 0.7308, 0.5773], ["O", 0.4466, 0.1035, 0.6884], ["O", 0.1824, 0.1816, 0.9749], ["O", 0.3344, 0.3223, 0.7248], ["O", 0.3597, 0.7701, 0.799], ["O", 0.3503, 0.3424, 0.9997], ["O", 0.8269, 0.9545, 0.8135], ["O", 0.2194, 0.5741, 0.5756], ["O", 0.3975, 0.1795, 0.7831], ["Al", 0.6287, 0.4618, 0.862], ["Al", 0.7424, 0.6928, 0.8278], ["Ta", 0.965, 0.1553, 0.8778], ["O", 0.6549, 0.6113, 0.8632], ["Ta", 0.5278, 0.8947, 0.5985], ["Ta", 0.5784, 0.1164, 0.9217], ["O", 0.9113, 0.0791, 0.7615], ["O", 0.953, 0.8113, 0.6482], ["O", 0.9202, 0.1907, 0.9339], ["O", 0.889, 0.4298, 0.6604], ["Al", 0.8096, 0.1127, 0.7984], ["N", 0.9385, 0.8722, 0.9653], ["Al", 0.2386, 0.0188, 0.8896], ["N", 0.3849, 0.793, 0.9605], ["O", 0.5026, 0.1482, 0.861], ["O", 0.2948, 0.8722, 0.88], ["Ta", 0.2084, 0.5034, 0.6262]]}, "definitions": "The barrier for holes is the channel's valence edge less the insulator's, and that for electrons is the insulator's conduction edge less the channel's. By our own rule, the glass's valence edge passes over one filled level for every 20 anions, which in oxides usually puts it 0.2 to 0.7 eV under the highest, and with nitrogen can put it further. Its conduction edge passes over up to as many empty levels that are spread over fewer than ten atoms.", "run_times": ["r²SCAN and HSE06 on the channel's crystal in our DFT code (8 atoms): 28 s on 16 vCPUs (AMD EPYC).", "melt, quench and vibrations of the glass with PET-MAD, 6 runs (107 atoms): 2,196 to 2,547 s each on 4 vCPUs (AMD EPYC).", "r²SCAN relaxation of the glass in our DFT code, 6 runs (107 atoms): 166 to 390 s each on 16 vCPUs (AMD EPYC, Intel Xeon).", "levels of the glass in our DFT code, once with HSE06 and twice with dielectric-dependent PBE0, 6 runs (107 atoms): 155 to 775 s each on 16 vCPUs (AMD EPYC, Intel Xeon).", "melt and quench of the insulator on the channel with PET-MAD, 10 runs (251 atoms): 882 to 6,106 s each on 16 vCPUs (AMD EPYC, Intel Xeon).", "r²SCAN relaxation of the stack in our DFT code, 10 runs (251 atoms): 221 to 434 s each on 16 vCPUs (AMD EPYC)."]}